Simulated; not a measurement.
{"formula": "Cu3FeS4", "space_group": "P-43m", "property": "magnetocrystalline anisotropy and orbital moments", "method": {"name": "r²SCAN with spin–orbit coupling, by second variation with a local stand-in for r²SCAN's exchange–correlation kernel in the spins' response", "program": "dft", "known_error": "We haven't tested its orbital moments against measurements."}, "notes": ["Orbital moments are means over a site's atoms, within atomic spheres, in second variation, and positive where parallel to the atom's spin.", "The finest k-mesh has 256 points, with 92 empty bands and a smearing of 0.1 eV.", "The remaining notes are on the crystal's structure and ground state.", "Without a U, r²SCAN can turn an insulating sulfide or selenide with moments into a metal, as r²SCAN did GaV₄S₈ in our tests, though most such metals had no gap in HSE06 either.", "r²SCAN can give a metal moments that are too large, or that the real one lacks, and can choose the wrong order."], "caution": "The crystal's structure or ground state is in some doubt; see the notes after the results.", "structure": {"cell": {"a": 5.327}, "sites": [["Cu", "3c", 0, 0.5, 0.5], ["Fe", "1b", 0.5, 0.5, 0.5], ["S", "4e", 0.2588, 0.2588, 0.2588]], "relaxed_in": "r²SCAN", "starting_structure": "a calculated one from the Alexandria database"}, "values": {"anisotropy_constant_MJ_per_m3": null, "spin_magnetisation_T": 0.23, "orbital_moments_μB": {"spins along a": {"Cu": 0.01, "Fe": 0.013, "S": 0.003}}}, "ground_state": {"method": "r²SCAN", "program": "dft", "energy_above_hull_meV_per_atom": 49, "magnetic_order": "ferromagnetic"}, "notes_on_the_results": {"notes": ["Spin–orbit coupling is added to the collinear state by second variation. In r²SCAN the spin moments within atomic spheres are Cu −0.05, Fe 2.87 μB.", "The crystal and its order are cubic, so to second order in the coupling no direction is favoured. The fourth-order constant that is left isn't calculated. In a metal it is usually some hundredths of a MJ/m³, but can be much more where an atom has a large orbital moment.", "The remaining notes are on the crystal's structure and ground state.", "Another structure of this formula, one from the Materials Project in space group I-42m, lies 44 meV per atom below the crystal.", "The Fe ions lie on a symmetry axis and, by a rough count from the net moment, may have their d level partly filled. Uniform strains that split it led to no clearly lower state, but no run started from a Jahn–Teller distortion that alternates from ion to ion. So r²SCAN could have missed a gap that needs such a distortion, or an order of the orbitals or charges."]}, "run_times": {"this_property": ["r²SCAN single point with force-theorem magnetic anisotropy (8 atoms, 256 k-points, spin-polarised): 67 s on 4 vCPUs (AMD EPYC)."]}}